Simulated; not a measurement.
{"formula": "YAgSe2", "space_group": "P2_12_12_1", "property": "point defect", "of": {"defect": "Zr on Y's site"}, "method": {"name": "r²SCAN supercell at one k-point, searched from several starting structures in PBEsol, corrected for its size, and set against HSE06's band edges", "program": "VASP 6.6.1, with our DFT code for the band edges and the permittivity, and pydefect 0.10.1 for the correction"}, "notes": ["Charges from +1 to −1 were calculated, in a supercell of 64 atoms whose images lie 10.9 Å apart. There, at one mean-value k-point, away from Γ, VASP relaxed eleven defect structures with PBEsol, and then, with r²SCAN, the best at each charge that the defect held. A relaxation stops, often at its first step in the second functional, once it is predicted to gain under 4 meV more in the first or 8 meV in the second, and that gain is counted. One that runs out of steps may have up to 50 meV left. The size correction (after Kumagai and Oba) uses a static permittivity of 14.6 to 17.3 by axis.", "Where Zr has a partly filled d or f shell, its levels are less sure, since r²SCAN misplaces such a shell.", "The remaining notes are on the crystal's structure and ground state.", "A real form can lie above another if it is made at high pressure or temperature. DFT can also misrank two forms, as r²SCAN puts rutile above anatase, and hcp Co above bcc.", "r²SCAN puts Cu's and Ag's filled d levels too high, so such a compound's gap is typically 0.6 to 1.1 eV too narrow, and can close."], "caution": "Some of these results are doubtful; see the notes after them.", "structure": {"cell": {"a": 4.243, "b": 6.821, "c": 13.787}, "sites": [["Ag", "4a", 0.005, 0.2051, 0.3743], ["Y", "4a", 0.2302, 0.7055, 0.3725], ["Se", "4a", 0.2305, 0.5905, 0.7262], ["Se", "4a", 0.2349, 0.991, 0.5258]], "relaxed_in": "r²SCAN", "starting_structure": "a calculated one from the Materials Project"}, "values": {"host_band_gap_eV": 2.06, "stable_charges": [1, 0, -1], "transition_levels": [{"charges": "+1/0", "above_valence_band_eV": 1.37, "below_conduction_band_eV": 0.69, "kind": "electron localised at the defect"}, {"charges": "0/-1", "above_valence_band_eV": null, "below_conduction_band_eV": null}], "formation_energy_with_fermi_level_at_valence_band_top_eV": {"+1": -0.08, "0": 1.29, "-1": 3.2}, "formation_energy_with_fermi_level_in_mid_gap_eV": 0.95, "growth_for_these_energies": {"favours_the_defect": "most", "chemical_potentials_from_elements_at_0_K_eV": {"Zr": -3.94, "Y": -4.91}, "in_equilibrium_with": ["elemental Ag", "solid ZrSe₂ from the Materials Project"]}, "unpaired_electrons": {"+1": 0, "0": 1, "-1": 2}, "capture_of_a_carrier": {"charge_before": 0, "captures": "hole", "zero_phonon_line_eV": 1.37, "relaxation_energy_eV": 0.24, "mean_phonon_energy_meV": 23, "huang_rhys_factor": 10.7, "classical_barrier_to_nonradiative_capture_eV": 1.32, "emission_peak_if_radiative_eV": 1.13, "emission_width_at_300_K_eV": 0.27}}, "ground_state": {"method": "r²SCAN", "program": "our DFT code", "energy_above_hull_meV_per_atom": 10, "magnetic_order": "none"}, "notes_on_the_results": {"notes": ["Aligned by the mean electrostatic potential, HSE06's valence-band top lies 0.33 eV below r²SCAN's, and its conduction-band bottom 0.16 eV above r²SCAN's, whose gap is 1.57 eV with the supercell's settings. Unless it is said below, a deep level stays put while those edges move, so its depth changes by that edge's shift.", "At the level (+1/0) the electron is localised on a single Zr (one with 6 Se neighbours). Its energy is taken from the orbital that it fills, in the distorted cell with that orbital empty, since r²SCAN would spread it out, and moves with the conduction-band bottom from r²SCAN to HSE06. The level (0/−1) isn't settled, since if the localised electron comes out too deep, it comes out too near the conduction band. The crossing (+1/−1) doesn't depend on that, and lies 1.64 eV above the valence-band top.", "At a charge of +1, it has 6 Se at 2.69 to 2.80 Å, where Y had 6 Se at 2.86 to 2.89 Å. At a charge of −1, with two unpaired electrons and 70% of the atoms' spin on one Zr, it has 6 Se at 2.81 to 2.88 Å, where Y had 6 Se at 2.86 to 2.89 Å. At a charge of 0 the defect has the localised electron. 68% of its orbital is on one Zr. The Zr's 6 bonds to Se, of 2.69 to 2.80 Å, lengthen by between 0.01 and 0.09 Å.", "At a charge of 0 the defect can capture a hole from the valence-band top, which frees 1.37 eV. The atoms then move, by 2.2 amu^½ Å in mass-weighted distance, and give 0.24 eV to phonons, so the emission peaks at 1.13 eV. Of that relaxation, 0.12 eV is the correction for the cell's size, mostly for the ions' polarisation beyond it. The motion and its forces are only those within the cell. By the forces that set off that motion, the phonons' mean energy is 23 meV, and so the Huang–Rhys factor is 11. That makes the band 0.17 eV wide at half its height in the cold, and 0.27 eV at 300 K. The two states' parabolas cross 1.3 eV up, which is the classical barrier to capture without light. Any error in HSE06's gap passes into these energies. Stiff modes rule the phonons' mean energy, so the Huang–Rhys factor is a lower bound. In our tests in GaN, this method's emission peaks were 0.15 to 0.9 eV too low.", "These numbers aren't settled, and are only for information. Counted from the valence-band top, the runs put the level (0/−1) at 1.91 eV.", "With the Fermi level less than 0.08 eV above the valence-band top its energy is below zero, so it would form until it had pushed the Fermi level back.", "The charge 0 is stable by only 0.27 eV, which is within this method's error, so it may not be stable at all. Each charge's spin was chosen at a k-point that splits degenerate levels, and in PBEsol unless another came close there, so a higher one may be the true one. Only the nearest neighbours are listed, so longer bonds may be left out.", "The remaining notes are on the crystal's structure and ground state.", "The crystal lies 10 meV per atom above another structure of this formula, one built by analogy with a form of YAgTe₂, in space group P-42_1m."], "on_the_method": {"known_error": "Twenty donors' levels were 0.15 eV from measured ones on average, but the seven deeper than 0.1 eV were 0.4 off and the worst 1.4; formation energies were 0.5 eV off for Schottky and Frenkel pairs, nearly all in halides, and a like calculation of neutral oxygen vacancies was 0.8 eV off."}}, "run_times": {"this_property": ["Our DFT code, r²SCAN single point (16 atoms, 24 k-points): 18 s on 4 vCPUs (AMD EPYC).", "Our DFT code, HSE06 single point with band energies (16 atoms, 24 k-points, bands at 2 k-points): 3.4 min on 16 vCPUs (AMD EPYC).", "Our DFT code, r²SCAN single point with band energies (16 atoms, 64 k-points, bands at 4 k-points): 32 s on 4 vCPUs (AMD EPYC).", "Our DFT code, r²SCAN DFPT Γ-point phonons, permittivity and Born charges with their ground state (16 atoms, 48 k-points, further k-points of its own for the field's response): 3.0 min on 16 vCPUs (AMD EPYC).", "pydefect, finite-size charge corrections, 17 runs: 2 to 3 s each on 4 vCPUs (AMD EPYC), summing to 39 s.", "Its runs, timed or not, include those on the perfect crystal, and any on an element, but not those behind its hull of competing phases."]}}